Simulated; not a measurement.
{"formula": "K4Re2OCl10", "space_group": "I4/mmm", "property": "Bader charges", "method": {"name": "r²SCAN+rVV10, with Bader's analysis of the density", "program": "our DFT code", "known_error": "In our tests on over 100 crystals, our DFT code's and VASP's mean charges of an element differed by 0.01 e in the median, and by about 0.3 e at most, in perchlorates, where our DFT code's match a calculation with all the electrons."}, "notes": ["A Bader charge is not an oxidation state: in a salt it's usually smaller, and in an alloy it also counts how the atoms share the space.", "Our own script averages the atoms' charges, and gives any maximum of the density on a bond between two like atoms of a non-metal or metalloid to those atoms.", "The values leave out spin–orbit coupling.", "The remaining notes are on the crystal's structure and ground state.", "Without a U, the gap in r²SCAN+rVV10 of a compound with moments on an open d shell can be several times too narrow.", "With spin–orbit coupling a gap in r²SCAN+rVV10 is usually too narrow, so it needn't be nearer the real one than the gap without.", "The magnetic orders were compared without spin–orbit coupling, which is strong on Re, and can change which is lowest.", "r²SCAN+rVV10 can choose the wrong magnetic order, or give one to a crystal that really has none."], "caution": "The crystal's structure or ground state is in some doubt; see the notes after the results.", "structure": {"cell": {"a": 6.945, "c": 17.648}, "sites": [["K", "4c", 0, 0.5, 0], ["K", "4d", 0, 0.5, 0.25], ["Re", "4e", 0, 0, 0.1063], ["O", "2a", 0, 0, 0], ["Cl", "4e", 0, 0, 0.2422], ["Cl", "16m", 0.2424, 0.2424, 0.112]], "relaxed_in": "r²SCAN+rVV10", "starting_structure": "a calculated one from the Materials Project"}, "values": {"mean_charges_e": {"K": 0.88, "Re": 1.9, "O": -1.02, "Cl": -0.63}, "mean_basin_volumes_Å3": {"K": 20.6, "Re": 13.0, "O": 13.1, "Cl": 29.4}}, "ground_state": {"method": "r²SCAN+rVV10", "program": "our DFT code", "energy_above_hull_meV_per_atom": 16, "magnetic_order": "antiferromagnetic"}, "notes_on_the_results": {"notes": ["The basins leave out 2% of the cell, where the density is under 0.001 electrons per bohr³.", "The remaining notes are on the crystal's structure and ground state.", "The ground state's band edges weren't searched for again with spin–orbit coupling, so its gap with that may be too wide."]}, "run_times": {"this_property": ["Our DFT code, r²SCAN+rVV10 single point with Bader charges (34 atoms, 60 k-points, spin-polarised): 1.9 min on 16 vCPUs (AMD EPYC)."]}}